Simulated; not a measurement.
{"formula": "BaAl2Ge2", "space_group": "I4/mmm", "property": "Bader charges", "method": {"name": "r²SCAN, with Bader's analysis of the density", "program": "our DFT code", "known_error": "In our tests on over 100 crystals, our DFT code's and VASP's mean charges of an element differed by 0.01 e in the median, and by about 0.3 e at most, in perchlorates, where our DFT code's match a calculation with all the electrons."}, "notes": ["A Bader charge is not an oxidation state: in a salt it's usually smaller, and in an alloy it also counts how the atoms share the space.", "Our own script averages the atoms' charges, and gives any maximum of the density on a bond between two like atoms of a non-metal or metalloid to those atoms.", "Electrons between the atoms, as in an electride, count as an atom's unless the density has a maximum there.", "The remaining notes are on the crystal's structure and ground state.", "A real form can lie above another if it is made at high pressure or temperature. DFT can also misrank two forms, as r²SCAN puts rutile above anatase, and hcp Co above bcc."], "values": {"mean_charges_e": {"Ba": 1.32, "Al": 1.68, "Ge": -2.35}, "mean_basin_volumes_Å3": {"Ba": 28.0, "Al": 9.3, "Ge": 36.2}}, "structure": {"cell": {"a": 4.146, "c": 13.839}, "sites": [["Ba", "2a", 0, 0, 0], ["Al", "4d", 0, 0.5, 0.25], ["Ge", "4e", 0, 0, 0.3615]], "relaxed_in": "r²SCAN", "starting_structure": "a measured one from the Crystallography Open Database"}, "ground_state": {"method": "r²SCAN", "program": "our DFT code", "energy_above_hull_meV_per_atom": 11, "magnetic_order": "none"}, "notes_on_the_results": {"notes": ["The remaining notes are on the crystal's structure and ground state.", "The crystal lies 11 meV per atom above another structure of this formula, a measured one (COD 1532737) in space group Pnma."]}, "run_times": {"this_property": ["Our DFT code, r²SCAN single point with Bader charges (5 atoms, 800 k-points): 12 s on 4 vCPUs (AMD EPYC)."]}}